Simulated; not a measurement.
{"series": "Core levels after adsorption of the compounds MMe3 on bare TiN(100)", "what_changes": "the central atom M", "about": "These values are gathered from the members' own records, and the series may have further members that aren't given here. A pair of members is compared in the methods that have both. The methods disagree on it if two put it in opposite orders, each by more than any stated margin, and it's otherwise too close to tell if one is within that margin. Signs are counted likewise. A percentage is null where the mean size is within the margin. Agreement between methods doesn't show that they're right.", "quantities": [{"quantity": "shift of the named atom's line from the free molecule's, in eV", "methods_and_checks": ["Plane-wave PAW DFT in VASP 6.6.1, as the difference of total energies with and without a core hole, corrected on a surface for the hole's periodic images. Each functional takes the same structure, which r²SCAN+rVV10 in our DFT code relaxed, mostly from a learned potential's proposal. Each element's binding energies are tied to one measured line, so the functionals' agreement on their size shows little, and it's their changes between members that test them. The runs have a frozen core, and on our test molecules r²SCAN's 2p shifts of Al, Si, P and S were on average 6 to 7% larger than all-electron PySCF's, by up to 0.6 eV, and some metals' were off by as large a share or more. A small shift whose initial- and final-state parts nearly cancel can be off by a larger one. A member with unlike atoms of an element gives the sort that its note names. Unless the quantity names an element, that atom can be of another element from one member to the next, as the one that binds comes first. Outside metals each face has its own zero, its vacuum level, so a change of binding energy between faces includes that of their potentials, and spectra wouldn't show it as it stands. Members can differ in their site and coverage, and their own records have the known errors."], "members": [{"member": "BMe3", "note": "1s of B in BMe3, bonded to 3 C, and to N of the surface; counted from free BMe3's B bonded to 3 C; its own record has a doubt; its sort is unchecked against measurements. With a hole in every cell the work function is under 2 eV, so the species probably draws too many electrons.", "r²SCAN": -3.09, "RPBE": -3.19, "PBEsol": -3.03}, {"member": "AlMe3", "note": "2p3/2 of Al in AlMe3, bonded to 3 C, and to N of the surface; counted from free AlMe3's Al bonded to 3 C; its sort is unchecked against measurements", "r²SCAN": -3.17, "RPBE": -3.27, "PBEsol": -3.16}, {"member": "GaMe3", "note": "2p3/2 of Ga in GaMe3, bonded to 3 C, and to N of the surface; counted from free GaMe3's Ga bonded to 3 C; its own record has a doubt; its sort is unchecked against measurements. With a hole in every cell the work function is under 2 eV, so the species probably draws too many electrons.", "r²SCAN": -2.98, "RPBE": -3.07, "PBEsol": -2.94}, {"member": "InMe3", "note": "3d5/2 of In in InMe3, bonded to 3 C, and to N of the surface; counted from free InMe3's In bonded to 3 C; its own record has a doubt; its sort is unchecked against measurements. With a hole in every cell the work function is under 2 eV, so the species probably draws too many electrons.", "r²SCAN": -2.76, "RPBE": -2.86, "PBEsol": -2.74}], "agreement": {"margin": 0.1, "all methods": {"on_each_member's_sign": {"agree": 4, "disagree": 0}, "on_each_pair's_order": {"agree": 4, "disagree": 0, "too_close_to_tell": 2}}, "RPBE against r²SCAN": {"on_each_member's_sign": {"agree": 4, "disagree": 0}, "on_each_pair's_order": {"agree": 5, "disagree": 0, "too_close_to_tell": 1}, "mean_difference": -0.0975, "mean_absolute_difference_as_percent_of_the_mean_size": 3.3, "mean_absolute_difference_in_changes_between_members_as_percent_of_their_mean_size": 2.2}, "PBEsol against r²SCAN": {"on_each_member's_sign": {"agree": 4, "disagree": 0}, "on_each_pair's_order": {"agree": 4, "disagree": 0, "too_close_to_tell": 2}, "mean_difference": 0.0325, "mean_absolute_difference_as_percent_of_the_mean_size": 1.1, "mean_absolute_difference_in_changes_between_members_as_percent_of_their_mean_size": 12.7}}}, {"quantity": "C 1s binding energy from the Fermi level, in eV", "methods_and_checks": ["Plane-wave PAW DFT in VASP 6.6.1, as the difference of total energies with and without a core hole, corrected on a surface for the hole's periodic images. Each functional takes the same structure, which r²SCAN+rVV10 in our DFT code relaxed, mostly from a learned potential's proposal. Each element's binding energies are tied to one measured line, so the functionals' agreement on their size shows little, and it's their changes between members that test them. The runs have a frozen core, and on our test molecules r²SCAN's 2p shifts of Al, Si, P and S were on average 6 to 7% larger than all-electron PySCF's, by up to 0.6 eV, and some metals' were off by as large a share or more. A small shift whose initial- and final-state parts nearly cancel can be off by a larger one. A member with unlike atoms of an element gives the sort that its note names. Unless the quantity names an element, that atom can be of another element from one member to the next, as the one that binds comes first. Outside metals each face has its own zero, its vacuum level, so a change of binding energy between faces includes that of their potentials, and spectra wouldn't show it as it stands. Members can differ in their site and coverage, and their own records have the known errors."], "members": [{"member": "BMe3", "note": "1s of C in BMe3, bonded to 3 H and B, and to Ti of the surface; its own record has a doubt; its sort is unchecked against measurements. With a hole in every cell the work function is under 2 eV, so the species probably draws too many electrons.", "r²SCAN": 284.66, "RPBE": 284.62, "PBEsol": 284.57}, {"member": "AlMe3", "note": "1s of C in AlMe3, bonded to 3 H and Al, and to Ti of the surface; its own record has a doubt; its sort is unchecked against measurements. With a hole in every cell the work function is under 2 eV, so the species probably draws too many electrons.", "r²SCAN": 284.45, "RPBE": 284.4, "PBEsol": 284.38}, {"member": "GaMe3", "note": "1s of C in GaMe3, bonded to 3 H and Ga, and to Ti of the surface; its own record has a doubt; its sort is unchecked against measurements. With a hole in every cell the work function is under 2 eV, so the species probably draws too many electrons.", "r²SCAN": 284.61, "RPBE": 284.55, "PBEsol": 284.54}, {"member": "InMe3", "note": "1s of C in InMe3, bonded to 3 H and In; its own record has a doubt; its sort is unchecked against measurements. With a hole in every cell the work function is under 2 eV, so the species probably draws too many electrons.", "r²SCAN": 284.57, "RPBE": 284.5, "PBEsol": 284.5}], "agreement": {"margin": 0.1, "all methods": {"on_each_member's_sign": {"agree": 4, "disagree": 0}, "on_each_pair's_order": {"agree": 2, "disagree": 0, "too_close_to_tell": 4}}, "RPBE against r²SCAN": {"on_each_member's_sign": {"agree": 4, "disagree": 0}, "on_each_pair's_order": {"agree": 2, "disagree": 0, "too_close_to_tell": 4}, "mean_difference": -0.055, "mean_absolute_difference_as_percent_of_the_mean_size": 0.0, "mean_absolute_difference_in_changes_between_members_as_percent_of_their_mean_size": 14.9}, "PBEsol against r²SCAN": {"on_each_member's_sign": {"agree": 4, "disagree": 0}, "on_each_pair's_order": {"agree": 3, "disagree": 0, "too_close_to_tell": 3}, "mean_difference": -0.075, "mean_absolute_difference_as_percent_of_the_mean_size": 0.0, "mean_absolute_difference_in_changes_between_members_as_percent_of_their_mean_size": 9.0}}}, {"quantity": "shift from the substrate's own line, of a surface atom that the species has changed, in eV", "methods_and_checks": ["Plane-wave PAW DFT in VASP 6.6.1, as the difference of total energies with and without a core hole, corrected on a surface for the hole's periodic images. Each functional takes the same structure, which r²SCAN+rVV10 in our DFT code relaxed, mostly from a learned potential's proposal. Each element's binding energies are tied to one measured line, so the functionals' agreement on their size shows little, and it's their changes between members that test them. The runs have a frozen core, and on our test molecules r²SCAN's 2p shifts of Al, Si, P and S were on average 6 to 7% larger than all-electron PySCF's, by up to 0.6 eV, and some metals' were off by as large a share or more. A small shift whose initial- and final-state parts nearly cancel can be off by a larger one. A member with unlike atoms of an element gives the sort that its note names. Unless the quantity names an element, that atom can be of another element from one member to the next, as the one that binds comes first. Outside metals each face has its own zero, its vacuum level, so a change of binding energy between faces includes that of their potentials, and spectra wouldn't show it as it stands. Members can differ in their site and coverage, and their own records have the known errors."], "members": [{"member": "BMe3", "note": "2p3/2 of surface Ti bonded to 5 N, and to C of the species; its sort is unchecked against measurements", "r²SCAN": 0.06, "RPBE": 0.04, "PBEsol": 0.04}, {"member": "AlMe3", "note": "2p3/2 of surface Ti bonded to 5 N, and to C of the species; its sort is unchecked against measurements", "r²SCAN": 0.07, "RPBE": 0.06, "PBEsol": 0.06}, {"member": "GaMe3", "note": "2p3/2 of surface Ti bonded to 5 N, and to C of the species; its sort is unchecked against measurements", "r²SCAN": 0.08, "RPBE": 0.06, "PBEsol": 0.07}, {"member": "InMe3", "note": "1s of surface N bonded to 5 Ti, and to In of the species; its sort is unchecked against measurements", "r²SCAN": -0.12, "RPBE": -0.12, "PBEsol": -0.12}], "agreement": {"margin": 0.1, "all methods": {"on_each_member's_sign": {"agree": 1, "disagree": 0, "too_close_to_tell": 3}, "on_each_pair's_order": {"agree": 3, "disagree": 0, "too_close_to_tell": 3}}, "RPBE against r²SCAN": {"on_each_member's_sign": {"agree": 1, "disagree": 0, "too_close_to_tell": 3}, "on_each_pair's_order": {"agree": 3, "disagree": 0, "too_close_to_tell": 3}, "mean_difference": -0.0125, "mean_absolute_difference_as_percent_of_the_mean_size": null, "mean_absolute_difference_in_changes_between_members_as_percent_of_their_mean_size": 11.5}, "PBEsol against r²SCAN": {"on_each_member's_sign": {"agree": 1, "disagree": 0, "too_close_to_tell": 3}, "on_each_pair's_order": {"agree": 3, "disagree": 0, "too_close_to_tell": 3}, "mean_difference": -0.01, "mean_absolute_difference_as_percent_of_the_mean_size": null, "mean_absolute_difference_in_changes_between_members_as_percent_of_their_mean_size": 9.8}}}]}